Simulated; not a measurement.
{"formula": "CuCl", "space_group": "Pa-3", "property": "effective masses", "method": {"name": "r²SCAN without spin–orbit coupling or phonons, as the bare bands' conductivity masses, averaged over each edge's carriers at 300 K", "program": "The DFT code and BoltzTraP2 26.3.1"}, "notes": ["The distance to the next band is the least at one k-point, among the states within 0.1 eV of the edge.", "Spin–orbit coupling splits a degenerate valence top, and in our tests on nine cubic crystals made the holes' density-of-states mass 1.8 times lighter.", "The remaining notes are on the crystal's structure and ground state.", "Another structure of this formula, one from Alexandria in space group I4/m, lies 49 meV per atom below the crystal.", "A real form can lie above another if it is made at high pressure or temperature. DFT can also misrank two forms, as r²SCAN puts rutile above anatase, and hcp Co above bcc.", "r²SCAN binds monovalent Cu in halides too weakly against divalent Cu and the metal, by 0.3 to 0.5 eV for each Cu atom in our tests against measurement. So it makes the real CuCl, CuBr and CuI unstable, and halides with less Cu too stable.", "r²SCAN puts Cu's and Ag's filled d levels too high, so such a compound's gap is typically 1 to 2 eV too narrow, and can close."], "caution": "Some of these results are doubtful; see the notes after them.", "values": {"electron_mass_mₑ": 0.29, "electron_density_of_states_mass_mₑ": 0.28, "effective_density_of_conduction_states_at_300_K_per_cm3": 3.7e+18, "conduction_bottom_at": "Γ", "distance_to_the_next_conduction_band_eV": 2.72, "hole_mass_mₑ": 3.2, "hole_density_of_states_mass_mₑ": 7.6, "effective_density_of_valence_states_at_300_K_per_cm3": 5.2e+20, "valence_top_at": "Γ", "distance_to_the_next_valence_band_eV": 0.0}, "measured": ["Measured on CuCl (F-43m): electron mass 0.5 m_e (quoted handbook value).", "Measured on CuCl (cubic (Td), F-43m): electron mass 0.4 m_e (single crystal).", "Measured on CuCl (F-43m): electron mass 0.41 m_e.", "Measured on CuCl (F-43m): hole mass 2 m_e.", "Measured on CuCl (F-43m): hole mass 2 m_e (from emission band temperature shift, exciton-electron collision emission)."], "structure": {"cell": {"a": 6.513}, "sites": [["Cu", "8c", 0.1188, 0.1188, 0.1188], ["Cl", "8c", 0.3432, 0.3432, 0.3432]], "relaxed_in": "r²SCAN", "starting_structure": "a calculated one from the Materials Project"}, "ground_state": {"method": "r²SCAN", "program": "dft", "energy_above_hull_meV_per_atom": 77, "magnetic_order": "none"}, "notes_on_the_results": {"notes": ["Three bands meet at the valence top.", "The gap of these bands, 0.85 eV, is well under HSE06's with spin–orbit coupling, 2.12, so a light band's mass is probably too light."], "on_the_method": {"known_error": "We have no test on bands as narrow as its holes', whose masses depend strongly on the functional, and whose real carriers often hop as small polarons."}}, "run_times": {"this_property": ["r²SCAN single point with band energies, 2 runs (16 atoms, 5×5×5 k-mesh): 15 s (bands at 17 k-points) and 16 s (bands at 22 k-points) on 4 vCPUs (AMD EPYC).", "r²SCAN single point with band energies, 4 runs (16 atoms, 5×5×5 k-mesh): from 14 s (bands at 111 k-points) to 20 s (bands at 320 k-points) on 16 vCPUs (AMD EPYC), summing to 65 s.", "BoltzTraP2, band interpolation and Boltzmann transport (16 atoms, 7 bands, 243 irreducible k-points): 9 s on 4 vCPUs (Intel Xeon).", "Together these used 20 vCPU-minutes."]}}